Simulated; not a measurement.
{"formula": "La6Ag2Au", "space_group": "P-3m1", "property": "relaxed structure and formation energy", "method": {"name": "r²SCAN", "program": "dft", "known_error": "On alloys and other crystals with few anions or none in our tests, it missed measured formation enthalpies by 0.05 eV per atom and volumes by 1.5% on average. Its competing phases and elements may have used any of our builds. Put on one zero, their energies agreed within 0.13 meV per atom in nine of ten, but about one magnetic run in fifty ended in another state."}, "notes": ["The values with spin–orbit coupling rest on a further run, with no atom moved. All the others leave it out.", "The hull is built from a list of measured and predicted phases of these elements, in the same method. Most of those were relaxed by a learned potential and then loosely by DFT, which in a few left the potential's cell as it was.", "In our tests the cohesive energies of 22 transition metals missed by 0.4 eV per atom on average, and a compound carries its elements' errors in proportion.", "The states at the Fermi level are averaged over about 0.1 eV.", "A label such as La1 counts that element's sites, in the structure's order.", "The formation energy is relative to double hcp La, fcc Ag and fcc Au.", "Our list of phases has no other structure of this formula, so none was compared."], "values": {"formation_energy_eV_per_atom": -0.266, "energy_above_hull_meV_per_atom": 65, "cohesive_energy_eV_per_atom": 3.9, "band_gap_eV": 0.0, "states_at_fermi_level_per_eV_per_atom": 0.92, "unenhanced_sommerfeld_coefficient_mJ_per_K2_per_mol_of_atoms": 2.18, "density_g_per_cm3": 7.55, "volume_Å3_per_atom": 30.46, "magnetic_order": "none", "formation_energy_with_spin_orbit_eV_per_atom": -0.269, "band_gap_with_spin_orbit_eV": 0.0, "states_at_fermi_level_with_spin_orbit_per_eV_per_atom": 0.96, "dimensions_of_bonding": 3, "is_polar": false, "nearest_neighbours_Å": {"La–Ag": 3.09, "La–Au": 3.21}, "neighbours": {"La1": "1 Au at 3.21 Å, 3 Ag at 3.37 Å and 10 La at 3.71 to 3.90 Å", "La2": "4 Ag (1 at 3.23 and 3 at 3.37 Å), 3 Au at 3.37 Å and 7 La (3 at 3.84, 3 at 3.85 and 1 at 4.02 Å)", "La3": "1 Ag at 3.09 Å and 10 La (3 at 3.20 and 7 at 3.71 to 4.02 Å)", "Ag": "8 La (1 at 3.09, 1 at 3.23 and 6 at 3.37 Å)", "Au": "8 La (2 at 3.21 and 6 at 3.37 Å)"}, "shortest_distances_of_other_pairs_Å": {"Ag–Au": 3.85}, "lowest_mixture_of_other_formulas": [{"formula": "La2Ag", "space_group": "Pnma", "share_of_atoms": 0.667, "formation_energy_eV_per_atom": -0.181, "structure_is_by_analogy": true}, {"formula": "La2Au", "space_group": "Pnma", "share_of_atoms": 0.333, "formation_energy_eV_per_atom": -0.632, "structure_is_from": "the Materials Project"}], "energy_above_that_mixture_meV_per_atom": 65}, "structure": {"cell": {"a": 5.535, "c": 10.333}, "sites": [["La", "2c", 0, 0, 0.3111], ["La", "2d", "1/3", "2/3", 0.1042], ["La", "2d", "1/3", "2/3", 0.4928], ["Ag", "2d", "1/3", "2/3", 0.7916], ["Au", "1a", 0, 0, 0]], "relaxed_in": "r²SCAN", "before_relaxation": {"source": "a calculated one from the Alexandria database", "space_group": "P-3m1", "cell": {"a": 5.55, "c": 10.297}, "sites": [["La", "2c", 0, 0, 0.3122], ["La", "2d", "1/3", "2/3", 0.1057], ["La", "2d", "1/3", "2/3", 0.4891], ["Ag", "2d", "1/3", "2/3", 0.7903], ["Au", "1a", 0, 0, 0]]}}, "notes_on_the_results": {"notes": ["DFT reaches this structure both by itself and after a learned potential has taken the relaxation's first steps. No distortion of lower symmetry was looked for, except any that an order of spins or orbitals brings, so the crystal may be unstable against one.", "No lower state came from starting with parallel or opposed spins."]}, "run_times": {"relaxation_and_ground_state": ["The learned potential PET-MAD, first guess at the structure, which DFT may not use (9 atoms): 15 s on 4 vCPUs (AMD EPYC).", "r²SCAN single point, 15 runs (9 atoms): from 12 s (196 k-points, light settings) to 40 s (196 k-points, spin-polarised, light settings) on 4 vCPUs (AMD EPYC), summing to 6.0 min.", "r²SCAN single point, 3 runs (18 atoms, spin-polarised, light settings): from 17 s (98 k-points) to 49 s (96 k-points) on 16 vCPUs (AMD EPYC), summing to 1.7 min.", "r²SCAN relaxation (9 atoms, 196 k-points, 7 steps): 12 s on 16 vCPUs (AMD EPYC).", "r²SCAN relaxation (9 atoms, 75 k-points, 4 steps): 15 s on 4 vCPUs (AMD EPYC).", "r²SCAN single point with band energies (9 atoms, 196 k-points, bands at 117 k-points): 12 s on 16 vCPUs (AMD EPYC).", "r²SCAN single point with density of states (9 atoms, 81 k-points, 648-point k-mesh for the density of states): 26 s on 4 vCPUs (AMD EPYC).", "r²SCAN+SOC single point with density of states (9 atoms, 81 k-points, 648-point k-mesh for the density of states): 22 s on 16 vCPUs (AMD EPYC).", "Together these used 67 vCPU-minutes."]}}